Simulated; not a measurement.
{"formula": "CuAu2GeTe4", "space_group": "I-4", "property": "plasma frequency and Fermi velocity", "method": {"name": "r²SCAN+rVV10", "program": "The DFT code and BoltzTraP2 26.3.1", "known_error": "In our tests on 28 metals, its plasma frequencies missed the measured ones by 13% in the median and were mostly too high, most of all in the magnets Fe and FeSn, at 1.7 and 2.6 times the measured."}, "notes": ["BoltzTraP2 interpolated the bands from 456 irreducible k-points. The sums over the Fermi surface are at 300 K, without spin–orbit coupling. The plasma frequency is Drude's, unscreened. All electrons are taken to have one mean free path λ, which isn't calculated. Correlations that make electrons heavier are left out."], "values": {"plasma_frequency_eV": 3.16, "rms_fermi_velocity_1e5_m_per_s": 4.95, "resistivity_times_mean_free_path_1e-16_ohm_m2": 26.1, "lowest_plasma_frequency_eV": 3.11, "highest_plasma_frequency_eV": 3.19, "resistivity_times_mean_free_path_along_best_axis_1e-16_ohm_m2": 25.3, "resistivity_times_mean_free_path_along_worst_axis_1e-16_ohm_m2": 27.7}, "structure": {"cell": {"a": 6.138, "c": 12.005}, "sites": [["Cu", "2a", 0, 0, 0], ["Au", "2b", 0, 0, 0.5], ["Au", "2c", 0, 0.5, 0.25], ["Ge", "2d", 0, 0.5, 0.75], ["Te", "8g", 0.235, 0.2429, 0.8794]], "relaxed_in": "r²SCAN+rVV10", "starting_structure": "a calculated one from the Alexandria database"}, "ground_state": {"method": "r²SCAN+rVV10", "program": "dft", "energy_above_hull_meV_per_atom": 55, "magnetic_order": "none"}, "notes_on_the_results": {"notes": ["The plasma frequency is 3.19 eV in the ab plane and 3.11 along c, with a root mean square of 3.16. On their own k-mesh, these sums have 0.44 states per eV and atom at the Fermi level.", "The resistivity times λ is 25.3 × 10⁻¹⁶ Ω m² in the ab plane and 27.7 along c, with a harmonic mean of 26.1."]}, "run_times": {"this_property": ["r²SCAN+rVV10 single point with band energies, 5 runs (8 atoms, 200 k-points): from 13 s (bands at 67 k-points) to 31 s (bands at 320 k-points) on 16 vCPUs (AMD EPYC), summing to 2.0 min.", "BoltzTraP2, band interpolation and Boltzmann transport, 3 runs (8 atoms, 4 bands): from 3 s (146 irreducible k-points) to 4 s (456 irreducible k-points) on 4 vCPUs (Intel Xeon), summing to 11 s.", "Together these used 33 vCPU-minutes."]}}